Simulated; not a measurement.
{"formula": "SnS2", "space_group": "P-3m1", "property": "how the gap and the moments change with volume and pressure", "method": {"name": "a calculation under pressure, starting from the crystal as relaxed in optB86b-vdW", "program": "VASP 6.6.1", "run_in": "optB86b-vdW", "as_run": ["VASP calculated the response to pressure, in optB86b-vdW."], "in_general": "The crystal is held at 2% less and more volume, or 1% if its gap is narrow, with its shape and atoms relaxed, in the ground state's own method and magnetic order. The gap is that method's own, and not a hybrid's. No slope counts where the two sides differ widely, as when another band edge or spin state takes over. Our DFT code or VASP gives each cell's forces, stress, moments and levels. Our DFT code relaxes the atoms, and our own scripts do so for VASP, whose stress they correct for its cutoff. They also choose the cells and take differences."}, "structure": {"cell": {"a": 3.682, "c": 5.893}, "sites": [["Sn", "1a", 0, 0, 0], ["S", "2d", "1/3", "2/3", 0.2515]], "relaxed_in": "optB86b-vdW", "starting_structure": "a measured one from the Crystallography Open Database"}, "values": {"gap's_slope_with_the_logarithm_of_the_volume_in_eV": 3.66, "gap's_slope_with_pressure_in_meV_per_GPa": -145.7, "least_direct_gap's_slope_with_the_logarithm_of_the_volume_in_eV": 3.22, "growth_of_the_moments_for_1%_more_volume_in_%": null, "bulk_modulus_under_hydrostatic_pressure_in_GPa": 25}, "notes_on_the_results": {"notes": ["VASP calculated the response to pressure, in optB86b-vdW.", "Under pressure: with 2% less and more volume (steps of 0.02 in ln V), and the shape and atoms relaxed, the pressure changes by +0.55 and −0.45 GPa, which is a bulk modulus of 25.1 GPa. Each 1% of volume changes a by 0.09% and c by 0.82%.", "The optB86b-vdW gap changes by −75 meV when squeezed and by +71 meV when stretched, so dE/d ln V is 3.66 eV and dE/dP is −145.7 meV per GPa.", "The least direct gap changes by −66 meV when squeezed and by +63 meV when stretched, so its dE/d ln V is 3.22 eV and its dE/dP is −128.1 meV per GPa."]}, "run_times": {"this_calculation": ["The learned potential PET-OMat, finite-difference Hessian to precondition DFT's relaxation, 5 runs (3 atoms): 8 to 9 s each on 4 vCPUs (AMD EPYC), summing to 42 s.", "VASP, optB86b-vdW relaxation in a fixed cell, 5 runs (3 atoms, 700 k-points): from 22 s (1 step) to 74 s (3 steps) on 16 vCPUs, summing to 4.1 min.", "VASP, optB86b-vdW single point with band energies, 3 runs (3 atoms, 144 k-points): from 22 s (bands at 42 k-points) to 25 s (bands at 67 k-points) on 16 vCPUs (AMD EPYC), summing to 70 s.", "Together these used 87 vCPU-minutes."]}}